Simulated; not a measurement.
{"property": "the formation energy and dipole of a step, from a vicinal face", "crystal": "hcp Co", "terrace": "(10-11)", "step": "the step along [-12-10] (that of faces tilted towards (0001))", "vicinal_face": "(20-23)", "PBEsol_sizes_ang": {"terraces' width": 9.99, "step's period": 2.45, "step's height": 1.87}, "series": ["The step along [-12-10] (that of faces tilted towards (0001)) on Co(10-11), by the terraces' width", "The step along [-12-10] (that of faces tilted towards (0001)) between (10-11) terraces, on the (20-23) faces of hcp crystals, by the crystal"], "method": "Plane-wave PAW DFT in VASP 6.6.1, in r²SCAN+rVV10, PBEsol, RPBE and LDA, with the dataset Co (made for PBE), a cutoff of 400 eV and 0.3 eV of first-order Methfessel–Paxton smearing, from which the energies are extrapolated to none. In rVV10, b is 11.95. PBEsol relaxed the atoms, keeping their symmetry, until no force passed 0.009 eV/Å, with rough real-space projectors and 32 k-points in the whole zone. Each method's energy is a single point on that structure, stretched to the method's own bulk lattice, on 168 k-points in PBEsol and as dense a mesh in the others. Each slab's energy includes a small correction for the truncation of its Ewald sum. The runs began ferromagnetic, with collinear spins. There is no spin–orbit, zero-point or thermal term. No reconstruction was tried, though some real faces and edges have one.", "definitions": "A vicinal face is a regular staircase of terraces and steps, each one layer high. The step's energy is the face's energy less that of its terraces, for each period or length of step, so it includes the steps' interaction at this spacing. The terraces' part is read from a straight line through the energies of relaxed flat slabs of 4 to 14 layers, whose single points have 987 k-points, at as many Co atoms for the area projected on the terrace. That fit, and the mean that gives the terrace's work function, weight the thicker slabs more. A layer is a close pair of atomic planes, and the terrace ends in a whole pair. No rotation maps this terrace onto itself, so of two steps that descend opposite ways along its mirror line, only the sum of the energies is free of convention. Each one's own depends on our counting the terraces' area by perpendicular projection. The edge can end at different rows of atoms, and 2 such endings are given, from the lowest in PBEsol up. The dipole is the fall in the work function from the flat terrace's, times the face's area for each period of step and the vacuum's permittivity, and is positive with its positive end outward. Each slab was cut from the bulk crystal with a centre of inversion, so that its two faces are alike, and no atom is held. Lengths are in Å, and atoms are listed from the outermost in. Neighbours are those within 2.92 Å as cut. An atom's move and the mean change in its distances to them are from the slab as cut. Its d centre is the mean energy of its filled d states, relative to the Fermi level. Its moment is that within its PAW sphere.", "known_errors": "This method missed our check against 13 measured step energies, some of which are free energies at high temperature. r²SCAN+rVV10's median error was 17% (PBEsol 11%, LDA 14%, RPBE 41%), within our mark of 20%, but only 61% of clearly different pairs came in the right order, where we asked for 80%. Its eight values on Cu, Ag, Pt and Pb were all within 20%, and two on TiN(100) within 31%. On Nb(110) it was five times the measured value, whose surface probably held oxygen. Its dipoles were 28% under the measured one on Cu(111), and 76% under on Pt(111). In PBEsol tests, steps' energies on Cu(111), Cu(100), Ru(0001), Mo(110) and Ir(111) stayed within ±1.5% in slabs 16 to 24 Å thick. Al's were up to 17% higher at 18 Å than at 24 Å with a denser k-mesh and wider smearing, and their dipoles were up to 3.5 times as large, or of the other sign. From 24 to 36 Å, four of Al's then stayed within ±3%, though their dipoles still moved by 10 to 28%. One on Ir(110) varied by ±9% from 18 to 30 Å, one on Pb(100) by ±10% from 18 to 24 Å, and one on Pb(111) by ±13% from 18 to 36 Å. On wide terraces of Cu and Ag, a k-mesh 1.7 times as dense each way moved them by 1 to 3%. Relaxing in each method moved those on Cu, Ru, Mo and TiN(100) by at most 0.5%. None of 13 steps found a lower structure when shaken in a cell twice as long. For cobalt, r²SCAN+rVV10 may be unreliable. Unlike PBEsol, RPBE and the LDA, it puts the fcc crystal below the hcp one in our runs, and its energies of steps on fcc Co(100) are 53 to 71% above PBEsol's.", "endings": [{"ending": "the first, in which the atom with fewest neighbours is Co, with 7", "step_energy_meV_per_period": {"r²SCAN+rVV10": 239, "PBEsol": 258, "RPBE": 195, "LDA": 287}, "step_energy_meV_per_ang": {"r²SCAN+rVV10": 96.8, "PBEsol": 105.3, "RPBE": 77.7, "LDA": 118.3}, "agreement": "The methods agree on its sign, and their range is 38% of their mean.", "changes_in_PBEsol's_energy_per_period_in_numerical_checks": {"a slab about 13 Å thick in place of 18": "-1 meV (0%)", "a k-mesh about 1.25 times as coarse each way": "-1 meV (0%)", "the two flat slabs of the nearest thicknesses in place of the line through all": "+0 meV (0%)"}, "vicinal_face's_surface_energy_J_per_m2": {"r²SCAN+rVV10": 2.942, "PBEsol": 2.966, "RPBE": 2.229, "LDA": 3.236}, "vicinal_face's_work_function_eV": {"r²SCAN+rVV10": 4.69, "PBEsol": 4.75, "RPBE": 4.41, "LDA": 5.05}, "step_dipole_debye_per_period": {"r²SCAN+rVV10": 0.093, "PBEsol": 0.135, "RPBE": 0.121, "LDA": 0.129}, "change_in_PBEsol's_dipole_on_the_thinner_slab": "-0.005 debye (4%)", "in_PBEsol": {"missing_neighbours_per_period_beyond_the_terraces'": 1.44, "estimate_from_the_terrace's_energy_and_square_roots_of_neighbour_counts_meV_per_period": 456, "fall_in_the_step's_energy_by_relaxation_meV_per_period": 41, "slab": {"face": "(20-23)", "atoms": {"Co": 42}, "thickness_in_the_terrace's_layers": 9.4, "cell_ang": [[2.454, 0.0, 0.0], [1.227, 10.168, 0.0], [0.0, 0.0, 28.7]], "upper_face's_atoms_that_lack_neighbours": ["Co at 1.84 9.76 22.60; 7 neighbours; moved by +0.00 -0.05 -0.10; bonds -1.9%; d centre -2.03 eV; 1.83 μB", "Co at 1.84 7.37 22.50; 8 neighbours; moved by +0.00 +0.00 -0.06; bonds -0.9%; d centre -2.02 eV; 1.77 μB", "Co at 3.07 5.37 21.85; 9 neighbours; moved by +0.00 -0.01 -0.02; bonds -0.5%; d centre -2.01 eV; 1.69 μB", "Co at 0.61 2.98 21.70; 8 neighbours; moved by +0.00 +0.02 -0.03; bonds -0.9%; d centre -2.05 eV; 1.81 μB", "Co at 1.84 0.99 21.09; 11 neighbours; moved by +0.00 +0.02 +0.04; bonds -0.2%; d centre -2.12 eV; 1.56 μB"]}}}, {"ending": "the second, in which the atom with fewest neighbours is Co, with 7", "step_energy_meV_per_period": {"r²SCAN+rVV10": 281, "PBEsol": 287, "RPBE": 213, "LDA": 312}, "step_energy_meV_per_ang": {"r²SCAN+rVV10": 113.8, "PBEsol": 117.0, "RPBE": 84.7, "LDA": 128.6}, "agreement": "The methods agree on its sign, and their range is 36% of their mean.", "changes_in_PBEsol's_energy_per_period_in_numerical_checks": {"a slab about 13 Å thick in place of 18": "-1 meV (0%)", "a k-mesh about 1.25 times as coarse each way": "-1 meV (0%)", "the two flat slabs of the nearest thicknesses in place of the line through all": "+0 meV (0%)"}, "vicinal_face's_surface_energy_J_per_m2": {"r²SCAN+rVV10": 2.968, "PBEsol": 2.984, "RPBE": 2.24, "LDA": 3.252}, "vicinal_face's_work_function_eV": {"r²SCAN+rVV10": 4.71, "PBEsol": 4.77, "RPBE": 4.44, "LDA": 5.06}, "step_dipole_debye_per_period": {"r²SCAN+rVV10": 0.083, "PBEsol": 0.121, "RPBE": 0.102, "LDA": 0.124}, "change_in_PBEsol's_dipole_on_the_thinner_slab": "-0.002 debye (1%)", "in_PBEsol": {"missing_neighbours_per_period_beyond_the_terraces'": 1.44, "estimate_from_the_terrace's_energy_and_square_roots_of_neighbour_counts_meV_per_period": 426, "fall_in_the_step's_energy_by_relaxation_meV_per_period": 68, "slab": {"face": "(20-23)", "atoms": {"Co": 42}, "thickness_in_the_terrace's_layers": 9.4, "cell_ang": [[2.454, 0.0, 0.0], [1.227, 10.168, 0.0], [0.0, 0.0, 29.2]], "upper_face's_atoms_that_lack_neighbours": ["Co at 1.23 9.52 23.09; 7 neighbours; moved by +0.00 -0.07 -0.13; bonds -2.1%; d centre -1.97 eV; 1.77 μB", "Co at 2.45 7.56 22.50; 9 neighbours; moved by +0.00 -0.04 -0.03; bonds -0.8%; d centre -2.05 eV; 1.71 μB", "Co at 2.45 5.17 22.35; 8 neighbours; moved by +0.00 +0.01 -0.05; bonds -0.8%; d centre -2.00 eV; 1.77 μB", "Co at 1.23 3.17 21.69; 9 neighbours; moved by +0.00 -0.01 -0.02; bonds -0.6%; d centre -2.01 eV; 1.70 μB", "Co at 1.23 0.78 21.62; 10 neighbours; moved by +0.00 +0.03 +0.05; bonds -0.2%; d centre -2.10 eV; 1.68 μB"]}}}], "terrace's_surface_energy_J_per_m2": {"r²SCAN+rVV10": 2.836, "PBEsol": 2.848, "RPBE": 2.146, "LDA": 3.101}, "terrace's_work_function_eV": {"r²SCAN+rVV10": 4.83, "PBEsol": 4.96, "RPBE": 4.58, "LDA": 5.25}, "bulk_lattices_ang": {"r²SCAN+rVV10": {"a": 2.465, "c": 4.004}, "PBEsol": {"a": 2.454, "c": 3.961}, "RPBE": {"a": 2.514, "c": 4.067}, "LDA": {"a": 2.43, "c": 3.918}}, "bulk_moments_muB": {"r²SCAN+rVV10": 1.8, "PBEsol": 1.59, "RPBE": 1.66, "LDA": 1.51}, "doubts": ["Some of these results are doubtful; see the notes after them."], "notes_on_the_results": {"doubts": ["Of the first ending: The single points leave forces of up to 0.51 eV/Å in r²SCAN+rVV10, so relaxing further in that method would change the energy more than usual.", "Of the second ending: The single points leave forces of up to 0.43 eV/Å in r²SCAN+rVV10, so relaxing further in that method would change the energy more than usual."]}, "run_times": ["r²SCAN+rVV10 fit of a bulk lattice, in VASP (2 atoms): 2,502 s on 16 vCPUs (AMD EPYC).", "PBEsol fit of a bulk lattice, in VASP (2 atoms): 775 s on 16 vCPUs (AMD EPYC).", "RPBE fit of a bulk lattice, in VASP (2 atoms): 839 s on 16 vCPUs (AMD EPYC).", "LDA fit of a bulk lattice, in VASP (2 atoms): 757 s on 16 vCPUs (AMD EPYC).", "PBEsol relaxation of a slab, in VASP, 2 runs (42 atoms): 1,588 to 3,523 s each on 32 vCPUs (AMD EPYC).", "r²SCAN+rVV10 single point of a slab, in VASP, 2 runs (42 atoms): 10,942 to 12,270 s each on 32 vCPUs (AMD EPYC).", "PBEsol relaxation of a slab, in VASP, 13 runs (8 to 30 atoms): 657 to 7,277 s each on 16 vCPUs (AMD EPYC, Intel Xeon).", "r²SCAN+rVV10 single point of a slab, in VASP, 13 runs (8 to 28 atoms): 2,166 to 33,073 s each on 16 vCPUs (AMD EPYC, Intel Xeon).", "PBEsol relaxation of a slab, in VASP, which ended unfinished, 3 runs (26 to 28 atoms): 7,370 to 7,522 s each on 16 vCPUs (AMD EPYC, Intel Xeon).", "PBEsol single point of a slab, in VASP, 4 runs (42 atoms): 2,042 to 3,473 s each on 32 vCPUs (AMD EPYC).", "PBEsol single point of a slab, in VASP, 16 runs (8 to 30 atoms): 948 to 14,544 s each on 16 vCPUs (AMD EPYC, Intel Xeon).", "RPBE single point of a slab, in VASP, 2 runs (42 atoms): 3,984 to 4,348 s each on 32 vCPUs (AMD EPYC).", "RPBE single point of a slab, in VASP, 11 runs (8 to 28 atoms): 666 to 13,649 s each on 16 vCPUs (AMD EPYC).", "LDA single point of a slab, in VASP, 2 runs (42 atoms): 3,939 to 5,832 s each on 32 vCPUs (AMD EPYC, Intel Xeon).", "LDA single point of a slab, in VASP, 14 runs (8 to 28 atoms): 484 to 13,842 s each on 16 vCPUs (AMD EPYC, Intel Xeon)."]}